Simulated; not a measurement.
{"formula": "Ca2V2O7(O2)", "space_group": "C2/c", "property": "infrared spectrum", "method": {"name": "r²SCAN, from the harmonic vibrations at Γ and the Born charges, with those charges from Berry phases, and with the electronic permittivity in HSE06", "program": "dft", "known_error": "In our tests of r²SCAN on 200 measured infrared and Raman lines of 41 crystals, half of the frequencies were within 1.6% and nine in ten within 7%, soft ones worst, but no intensity was compared with a measurement; none of those tests was on a magnet."}, "notes": ["In our tests HSE06's electronic permittivity was 5% below the measured one in MnO, and 7 to 25% below PBEsol+U's in four oxides.", "By symmetry, the optical modes are 19Ag + 20Bg, seen in Raman spectra alone; and 18Au + 18Bu, seen in infrared spectra alone.", "Only a few kinds of bond are examined in naming a mode's motion, so it may also stretch others.", "The lines are at their harmonic, transverse frequencies. Stability away from Γ wasn't calculated. Intensities are areas, averaged over directions and for a mole of the formula as it's written. A relative one has the largest as 100, and is null where symmetry forbids the line. Brackets give the direction of the field that is absorbed. Only the main shares of the kinetic energy are given.", "The remaining notes are on the crystal's structure and ground state.", "Where the moments lie on non-metals, the gap in r²SCAN can be far narrower than a hybrid functional's.", "r²SCAN can choose the wrong magnetic order, or give one to a crystal that really has none."], "caution": "The crystal's structure or ground state is in some doubt; see the notes after the results.", "structure": {"cell": {"a": 15.507, "b": 6.539, "c": 8.465, "beta": 114.43}, "sites": [["Ca", "8f", 0.2262, 0.0899, 0.298], ["V", "8f", 0.1206, 0.3845, 0.8524], ["O", "4e", 0, 0.5373, 0.25], ["O", "8f", 0.0368, 0.0988, 0.314], ["O", "8f", 0.1459, 0.2813, 0.0459], ["O", "8f", 0.1484, 0.2214, 0.7256], ["O", "8f", 0.2002, 0.4194, 0.3922]], "relaxed_in": "r²SCAN", "starting_structure": "a calculated one from the Alexandria database"}, "values": {"infrared_active_lines": 36, "strongest_line_cm-1": 757, "its_intensity_km_per_mol": 3100, "total_intensity_km_per_mol": 9125, "highest_polar_longitudinal_frequency_cm-1": 1603, "lines": [{"frequency_cm-1": 42, "symmetry": "Bg", "relative_intensity": null, "raman_active": true, "kinetic_energy": "O 100%", "motion": "shifts O₂ groups"}, {"frequency_cm-1": 47, "symmetry": "Bu (⊥ b)", "relative_intensity": 0, "raman_active": false, "kinetic_energy": "O 93%", "motion": "shifts O₂ groups"}, {"frequency_cm-1": 51, "symmetry": "Bg", "relative_intensity": null, "raman_active": true, "kinetic_energy": "O 53%, Ca 26%, V 20%"}, {"frequency_cm-1": 71, "symmetry": "Bg", "relative_intensity": null, "raman_active": true, "kinetic_energy": "O 84%", "motion": "shifts O₂ groups"}, {"frequency_cm-1": 71, "symmetry": "Bu (⊥ b)", "relative_intensity": 0, "raman_active": false, "kinetic_energy": "O 94%", "motion": "shifts O₂ groups"}, {"frequency_cm-1": 78, "symmetry": "Ag", "relative_intensity": null, "raman_active": true, "kinetic_energy": "O 71%"}, {"frequency_cm-1": 87, "symmetry": "Ag", "relative_intensity": null, "raman_active": true, "kinetic_energy": "O 65%, V 23%"}, {"frequency_cm-1": 87, "symmetry": "Au (∥ b)", "relative_intensity": 0, "raman_active": false, "kinetic_energy": "O 84%"}, {"frequency_cm-1": 96, "symmetry": "Bg", "relative_intensity": null, "raman_active": true, "kinetic_energy": "O 76%, V 18%"}, {"frequency_cm-1": 97, "symmetry": "Ag", "relative_intensity": null, "raman_active": true, "kinetic_energy": "O 88%", "motion": "turns O₂ groups"}, {"frequency_cm-1": 102, "symmetry": "Au (∥ b)", "relative_intensity": 0, "raman_active": false, "kinetic_energy": "O 93%"}, {"frequency_cm-1": 103, "symmetry": "Bu (⊥ b)", "relative_intensity": 0, "raman_active": false, "kinetic_energy": "O 77%, V 18%"}, {"frequency_cm-1": 112, "symmetry": "Bg", "relative_intensity": null, "raman_active": true, "kinetic_energy": "O 78%, V 16%"}, {"frequency_cm-1": 120, "symmetry": "Bu (⊥ b)", "relative_intensity": 0, "raman_active": false, "kinetic_energy": "O 82%"}, {"frequency_cm-1": 120, "symmetry": "Bg", "relative_intensity": null, "raman_active": true, "kinetic_energy": "O 73%, V 22%"}, {"frequency_cm-1": 121, "symmetry": "Au (∥ b)", "relative_intensity": 0, "raman_active": false, "kinetic_energy": "O 88%", "motion": "shifts O₂ groups"}, {"frequency_cm-1": 127, "symmetry": "Ag", "relative_intensity": null, "raman_active": true, "kinetic_energy": "O 67%, Ca 23%"}, {"frequency_cm-1": 131, "symmetry": "Au (∥ b)", "relative_intensity": 0, "raman_active": false, "kinetic_energy": "O 56%, Ca 34%"}, {"frequency_cm-1": 139, "symmetry": "Ag", "relative_intensity": null, "raman_active": true, "kinetic_energy": "Ca 57%, O 38%"}, {"frequency_cm-1": 145, "symmetry": "Bg", "relative_intensity": null, "raman_active": true, "kinetic_energy": "O 68%, V 23%"}, {"frequency_cm-1": 155, "symmetry": "Bu (⊥ b)", "relative_intensity": 0, "raman_active": false, "kinetic_energy": "O 81%, Ca 18%"}, {"frequency_cm-1": 165, "symmetry": "Au (∥ b)", "relative_intensity": 0, "raman_active": false, "kinetic_energy": "Ca 47%, O 40%"}, {"frequency_cm-1": 167, "symmetry": "Ag", "relative_intensity": null, "raman_active": true, "kinetic_energy": "O 66%, V 20%"}, {"frequency_cm-1": 180, "symmetry": "Bg", "relative_intensity": null, "raman_active": true, "kinetic_energy": "O 57%, Ca 28%, V 15%"}, {"frequency_cm-1": 186, "symmetry": "Bu (⊥ b)", "relative_intensity": 4, "raman_active": false, "kinetic_energy": "O 72%, Ca 24%"}, {"frequency_cm-1": 186, "symmetry": "Au (∥ b)", "relative_intensity": 3, "raman_active": false, "kinetic_energy": "Ca 46%, O 42%"}, {"frequency_cm-1": 192, "symmetry": "Ag", "relative_intensity": null, "raman_active": true, "kinetic_energy": "Ca 50%, O 42%"}, {"frequency_cm-1": 200, "symmetry": "Au (∥ b)", "relative_intensity": 0, "raman_active": false, "kinetic_energy": "Ca 42%, O 38%, V 20%"}, {"frequency_cm-1": 205, "symmetry": "Bg", "relative_intensity": null, "raman_active": true, "kinetic_energy": "Ca 49%, O 34%, V 17%"}, {"frequency_cm-1": 223, "symmetry": "Bu (⊥ b)", "relative_intensity": 12, "raman_active": false, "kinetic_energy": "Ca 57%, O 25%, V 18%"}, {"frequency_cm-1": 225, "symmetry": "Ag", "relative_intensity": null, "raman_active": true, "kinetic_energy": "Ca 51%, O 37%"}, {"frequency_cm-1": 240, "symmetry": "Ag", "relative_intensity": null, "raman_active": true, "kinetic_energy": "O 53%, Ca 34%"}, {"frequency_cm-1": 251, "symmetry": "Bg", "relative_intensity": null, "raman_active": true, "kinetic_energy": "Ca 62%, O 33%"}, {"frequency_cm-1": 255, "symmetry": "Au (∥ b)", "relative_intensity": 3, "raman_active": false, "kinetic_energy": "O 45%, Ca 41%"}, {"frequency_cm-1": 255, "symmetry": "Bu (⊥ b)", "relative_intensity": 5, "raman_active": false, "kinetic_energy": "Ca 58%, O 26%, V 16%"}, {"frequency_cm-1": 261, "symmetry": "Bu (⊥ b)", "relative_intensity": 6, "raman_active": false, "kinetic_energy": "O 73%, Ca 17%"}, {"frequency_cm-1": 262, "symmetry": "Bg", "relative_intensity": null, "raman_active": true, "kinetic_energy": "O 63%, Ca 28%"}, {"frequency_cm-1": 269, "symmetry": "Au (∥ b)", "relative_intensity": 4, "raman_active": false, "kinetic_energy": "O 59%, Ca 29%"}, {"frequency_cm-1": 271, "symmetry": "Ag", "relative_intensity": null, "raman_active": true, "kinetic_energy": "O 74%"}, {"frequency_cm-1": 285, "symmetry": "Bu (⊥ b)", "relative_intensity": 6, "raman_active": false, "kinetic_energy": "O 48%, Ca 45%"}, {"frequency_cm-1": 294, "symmetry": "Ag", "relative_intensity": null, "raman_active": true, "kinetic_energy": "O 62%, Ca 21%, V 17%"}, {"frequency_cm-1": 294, "symmetry": "Bg", "relative_intensity": null, "raman_active": true, "kinetic_energy": "Ca 51%, O 36%"}, {"frequency_cm-1": 315, "symmetry": "Au (∥ b)", "relative_intensity": 0, "raman_active": false, "kinetic_energy": "O 77%, V 17%"}, {"frequency_cm-1": 345, "symmetry": "Bu (⊥ b)", "relative_intensity": 2, "raman_active": false, "kinetic_energy": "O 79%"}, {"frequency_cm-1": 345, "symmetry": "Bg", "relative_intensity": null, "raman_active": true, "kinetic_energy": "O 80%"}, {"frequency_cm-1": 363, "symmetry": "Au (∥ b)", "relative_intensity": 3, "raman_active": false, "kinetic_energy": "O 91%"}, {"frequency_cm-1": 364, "symmetry": "Ag", "relative_intensity": null, "raman_active": true, "kinetic_energy": "O 95%"}, {"frequency_cm-1": 372, "symmetry": "Bu (⊥ b)", "relative_intensity": 4, "raman_active": false, "kinetic_energy": "O 86%"}, {"frequency_cm-1": 375, "symmetry": "Bg", "relative_intensity": null, "raman_active": true, "kinetic_energy": "O 87%"}, {"frequency_cm-1": 389, "symmetry": "Au (∥ b)", "relative_intensity": 0, "raman_active": false, "kinetic_energy": "O 88%"}, {"frequency_cm-1": 389, "symmetry": "Ag", "relative_intensity": null, "raman_active": true, "kinetic_energy": "O 90%"}, {"frequency_cm-1": 403, "symmetry": "Bu (⊥ b)", "relative_intensity": 1, "raman_active": false, "kinetic_energy": "O 88%"}, {"frequency_cm-1": 406, "symmetry": "Bg", "relative_intensity": null, "raman_active": true, "kinetic_energy": "O 80%, V 19%"}, {"frequency_cm-1": 419, "symmetry": "Ag", "relative_intensity": null, "raman_active": true, "kinetic_energy": "O 86%"}, {"frequency_cm-1": 421, "symmetry": "Bu (⊥ b)", "relative_intensity": 7, "raman_active": false, "kinetic_energy": "O 80%, V 15%"}, {"frequency_cm-1": 425, "symmetry": "Au (∥ b)", "relative_intensity": 0, "raman_active": false, "kinetic_energy": "O 92%"}, {"frequency_cm-1": 442, "symmetry": "Bg", "relative_intensity": null, "raman_active": true, "kinetic_energy": "O 89%"}, {"frequency_cm-1": 534, "symmetry": "Au (∥ b)", "relative_intensity": 0, "raman_active": false, "kinetic_energy": "V 58%, O 42%"}, {"frequency_cm-1": 549, "symmetry": "Ag", "relative_intensity": null, "raman_active": true, "kinetic_energy": "V 56%, O 44%"}, {"frequency_cm-1": 757, "symmetry": "Bu (⊥ b)", "relative_intensity": 100, "raman_active": false, "kinetic_energy": "O 71%, V 29%", "motion": "stretches V–O"}, {"frequency_cm-1": 779, "symmetry": "Bg", "relative_intensity": null, "raman_active": true, "kinetic_energy": "O 71%, V 28%", "motion": "stretches V–O"}, {"frequency_cm-1": 805, "symmetry": "Au (∥ b)", "relative_intensity": 50, "raman_active": false, "kinetic_energy": "O 66%, V 34%", "motion": "stretches V–O"}, {"frequency_cm-1": 819, "symmetry": "Ag", "relative_intensity": null, "raman_active": true, "kinetic_energy": "O 68%, V 32%", "motion": "stretches V–O"}, {"frequency_cm-1": 822, "symmetry": "Bu (⊥ b)", "relative_intensity": 7, "raman_active": false, "kinetic_energy": "O 71%, V 29%", "motion": "stretches V–O"}, {"frequency_cm-1": 857, "symmetry": "Bg", "relative_intensity": null, "raman_active": true, "kinetic_energy": "O 71%, V 28%", "motion": "stretches V–O"}, {"frequency_cm-1": 859, "symmetry": "Ag", "relative_intensity": null, "raman_active": true, "kinetic_energy": "O 69%, V 31%", "motion": "stretches V–O"}, {"frequency_cm-1": 873, "symmetry": "Bu (⊥ b)", "relative_intensity": 52, "raman_active": false, "kinetic_energy": "O 72%, V 27%", "motion": "stretches V–O"}, {"frequency_cm-1": 887, "symmetry": "Bg", "relative_intensity": null, "raman_active": true, "kinetic_energy": "O 78%, V 22%", "motion": "stretches V–O"}, {"frequency_cm-1": 905, "symmetry": "Au (∥ b)", "relative_intensity": 2, "raman_active": false, "kinetic_energy": "O 79%, V 21%", "motion": "stretches V–O"}, {"frequency_cm-1": 931, "symmetry": "Bu (⊥ b)", "relative_intensity": 11, "raman_active": false, "kinetic_energy": "O 94%", "motion": "stretches V–O"}, {"frequency_cm-1": 937, "symmetry": "Bg", "relative_intensity": null, "raman_active": true, "kinetic_energy": "O 88%", "motion": "stretches V–O"}, {"frequency_cm-1": 940, "symmetry": "Ag", "relative_intensity": null, "raman_active": true, "kinetic_energy": "O 84%, V 16%", "motion": "stretches V–O"}, {"frequency_cm-1": 964, "symmetry": "Au (∥ b)", "relative_intensity": 4, "raman_active": false, "kinetic_energy": "O 75%, V 25%", "motion": "stretches V–O"}, {"frequency_cm-1": 1603, "symmetry": "Au (∥ b)", "relative_intensity": 0, "raman_active": false, "kinetic_energy": "O 100%", "motion": "stretches O–O"}, {"frequency_cm-1": 1603, "symmetry": "Ag", "relative_intensity": null, "raman_active": true, "kinetic_energy": "O 100%", "motion": "stretches O–O"}]}, "ground_state": {"method": "r²SCAN", "program": "dft", "energy_above_hull_meV_per_atom": 33, "magnetic_order": "antiferromagnetic", "kind_of_order_is_decided_in_this_method": false}, "notes_on_the_results": {"notes": ["The Born charges, as means over directions and each element's atoms, are 2.66 for Ca, 3.65 for V and −1.40 for O. A line's dipole needn't follow from the mean Born charges, since their principal values run from 2.14 to 3.31 for Ca, from 2.86 to 4.71 for V and from −5.62 to 0.04 for O.", "The remaining notes are on the crystal's structure and ground state.", "The magnetic order is undecided, since the lowest states are too close to rank with confidence.", "The gap depends on the order: in r²SCAN and on the same k-points, another state, with a net moment of 2.0 μB per formula unit, has a gap that is 0.05 eV narrower."]}, "run_times": {"this_property": ["r²SCAN finite-difference Γ-point phonons with their ground state (26 atoms, 48 k-points, spin-polarised): 66 min on 16 vCPUs (AMD EPYC).", "r²SCAN single point with Berry-phase polarisation, 40 runs (26 atoms, 100 k-points, spin-polarised): 2.5 to 7.0 min each on 16 vCPUs, summing to 2.5 h.", "HSE06 single point (26 atoms, 15 k-points, spin-polarised): 61 s on 16 vCPUs (AMD EPYC).", "HSE06 DFPT permittivity and Born charges with their ground state (26 atoms, 15 k-points, spin-polarised): 17 min on 32 vCPUs (AMD EPYC).", "Together these used 66 vCPU-hours."]}}